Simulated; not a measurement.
{"formula": "CrPuS3", "space_group": "Pnma", "property": "magnetic ground state among collinear orders", "method": {"name": "r²SCAN", "program": "dft", "known_error": "On compounds of Ce, Yb and the actinides in our tests, it told rightly whether a magnet has a net moment or is an antiferromagnet in 29 of 41, and gave moments to 30 of 43 that have no magnetic order."}, "notes": ["The moments are spins alone, and a site's is that within a sphere whose radius is about 0.4 of its atom's shortest bond.", "A label such as S1 counts that element's sites, in the structure's order.", "The values with spin–orbit coupling rest on a further run, with no atom moved and the spins started along c. All the others leave it out. A small change in an actinide's spin doesn't show that the coupling matters little.", "The polarisation is averaged over about 0.1 eV.", "A partly filled 5f shell has several states in r²SCAN, and a calculation can end in one that is up to 0.1 eV per atom above the lowest, with another gap and another ranking of the magnetic orders.", "The moments on plutonium are the spins alone, without the orbital moment, which opposes the spin and is usually as large or larger. The real moments on plutonium, and their order, may be quite different, or they may vanish. With five 5f electrons plutonium's real moment is about 1 μB at most, and with six it is zero, so a larger spin here doesn't mean a larger real moment.", "r²SCAN can give a metal moments that are too large, or that the real one lacks, and can choose the wrong order."], "caution": "Some of these results are doubtful; see the notes after them.", "structure": {"cell": {"a": 7.645, "b": 3.743, "c": 13.045}, "sites": [["Cr", "4c", 0.1545, 0.25, 0.0529], ["Pu", "4c", 0.4069, 0.25, 0.8298], ["S", "4c", 0.0197, 0.25, 0.8886], ["S", "4c", 0.1604, 0.25, 0.4968], ["S", "4c", 0.3055, 0.25, 0.2114]], "relaxed_in": "r²SCAN", "starting_structure": "a guess, made by putting other elements into another crystal's structure, and relaxing or resizing it with learned potentials"}, "values": {"magnetic_order": "ferrimagnetic", "kind_of_order_is_decided_in_this_method": false, "net_moment_μB_per_formula_unit": 5.0, "magnetisation_T": 0.62, "site_moments_μB": {"Cr": [2.71, -2.66], "Pu": 4.78, "S1": [0.02, -0.07], "S2": [-0.01, -0.1], "S3": [-0.04, -0.07]}, "spin_polarisation_at_fermi_level_percent": 100, "whole_band_gap_of_the_insulating_spin_eV": 1.05, "with_spin_orbit": {"sizes_of_spin_moments_μB": {"Cr": 2.69, "Pu": 4.6}, "net_spin_moment_μB_per_formula_unit": 4.85}, "without_it_on_the_same_k_points": {"sizes_of_spin_moments_μB": {"Cr": 2.69, "Pu": 4.78}, "net_spin_moment_μB_per_formula_unit": 5.0}, "list_of_orders": [{"order": "the ground state's order (spins opposed in all of the Cr–Cr pairs at 3.41 Å, half of the Cr–Pu pairs at 3.48 Å, none of the Pu–Pu pairs at 5.04 Å, half of the Cr–Pu pairs at 5.12 Å, half at 5.32 Å and none of the Pu–Pu pairs at 5.76 Å)", "energy_meV_per_magnetic_atom": -1.6}, {"order": "parallel spins", "energy_meV_per_magnetic_atom": 0}, {"order": "spins opposed in half of the Cr–Cr pairs at 3.41 Å, 1/4 of the Cr–Pu pairs at 3.48 Å, none of the Pu–Pu pairs at 5.04 Å, 1/4 of the Cr–Pu pairs at 5.12 Å, 1/4 at 5.32 Å and none of the Pu–Pu pairs at 5.76 Å", "energy_meV_per_magnetic_atom": 0.6}, {"order": "Cr opposed to Pu (spins opposed in none of the Cr–Cr pairs at 3.41 Å, all of the Cr–Pu pairs at 3.48 Å, none of the Pu–Pu pairs at 5.04 Å, all of the Cr–Pu pairs at 5.12 Å, all at 5.32 Å and none of the Pu–Pu pairs at 5.76 Å)", "energy_meV_per_magnetic_atom": 8.3}]}, "ground_state": {"method": "r²SCAN", "program": "dft", "energy_above_hull_meV_per_atom": 2}, "notes_on_the_results": {"notes": ["By their coarse meshes of k-points, the list's energies can be several meV off.", "The magnetic order is undecided, since the lowest states are too close to rank with confidence. One of them has a net moment of 6.5 μB per formula unit, and the values are for another. Spins are opposed in all of the Cr–Cr pairs at 3.31 Å and in half of the Cr–Pu pairs at 3.49 Å. The pairs that S bridges at over 140° are Cr–S–Pu at 5.12 Å (144°) and 5.34 Å (171°), half opposed; and Pu–S–Pu at 5.74 Å (157°), all parallel.", "This is the lowest state found from 53 collinear starts. The list's distances and energies, per Cr or Pu atom, are from rougher runs with fewer k-points, on the structure relaxed from parallel spins. With the two compared states relaxed and with the full k-points, this state lies 8.6 meV per Cr or Pu atom below parallel spins. The list leaves out further states, from +3.2 up.", "It is a half-metal, with its gap in the minority spin. r²SCAN puts the filled 5f levels of plutonium too high and the empty ones too low, which can close a gap, and then makes its magnetic order and spin polarisation unreliable.", "The ground state's bands, in r²SCAN, touch or overlap only slightly, and that functional can close a real gap.", "Spin–orbit coupling takes the ground state's density of states at the Fermi level from 0.08 to 0.29 per eV per atom."]}}